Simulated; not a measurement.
{"formula": "SrZrV2O8", "space_group": "C2/m", "property": "elastic stiffness", "method": {"name": "r²SCAN, from the stresses under strains of about 1% with the atoms relaxed, at 0 K", "program": "dft", "known_error": "In our tests of r²SCAN on semiconductors and insulators without moments, the bulk modulus was typically 6% from the measured one (167 crystals), and the shear modulus 4%, mostly too high (57)."}, "notes": ["The constants are the independent ones, in Voigt's notation, with x along a and y in the plane of a and b.", "The first three moduli are a polycrystal's, as Hill's means of Reuss's and Voigt's bounds, and they give the sound speeds and the Debye temperature. The hydrostatic bulk modulus is a single crystal's, in the limit of zero pressure. The minimum conductivity is Cahill's estimate of what vibrations alone would carry in the same solid fully disordered, at high temperature, and isn't the crystal's.", "An elastically stable crystal can still have unstable vibrations.", "The remaining notes are on the crystal's structure and ground state.", "In our tests on thirteen oxides of pentavalent V, the gap in r²SCAN was from 13% narrower than the measured one to 30% wider, and more often wider."], "caution": "Some of these results are doubtful; see the notes after them.", "structure": {"cell": {"a": 8.75, "b": 5.747, "c": 7.368, "beta": 91.09}, "sites": [["Sr", "2a", 0, 0, 0], ["Zr", "2c", 0, 0, 0.5], ["V", "4i", 0.3661, 0, 0.7278], ["O", "4i", 0.2318, 0, 0.5587], ["O", "4i", 0.2865, 0, 0.9282], ["O", "8j", 0.025, 0.2457, 0.2911]], "relaxed_in": "r²SCAN", "starting_structure": "a calculated one, made by putting other elements into a structure from the Materials Project or the Crystallography Open Database and relaxing it with the learned potential PET-OMat"}, "values": {"bulk_modulus_GPa": 56.6, "shear_modulus_GPa": 31.6, "young_modulus_GPa": 80.0, "poisson_ratio": 0.26, "elastically_stable": true, "elastic_constants_GPa": {"C11": 69.5, "C12": 42.0, "C13": 28.3, "C22": 162, "C23": 56.0, "C33": 109, "C44": 45.8, "C55": 29.8, "C66": 26.1, "C15": -20.4, "C25": -11.4, "C35": -2.8, "C46": -7.1}, "density_g_per_cm3": 3.66, "hydrostatic_bulk_modulus_GPa": 47.4, "bulk_modulus_bounds_GPa": [47.4, 65.9], "shear_modulus_bounds_GPa": [28.6, 34.6], "universal_anisotropy_index": 1.4, "bulk_over_shear_modulus": 1.79, "young_moduli_along_x_y_z_GPa": [45.8, 121, 85.2], "linear_compressibilities_along_x_y_z_per_TPa": [14.8, 1.43, 4.89], "longitudinal_sound_speed_km_per_s": 5.19, "transverse_sound_speed_km_per_s": 2.94, "mean_sound_speed_km_per_s": 3.27, "debye_temperature_K": 391, "minimum_lattice_thermal_conductivity_W_per_m_K": 0.99}, "ground_state": {"method": "r²SCAN", "program": "dft", "energy_above_hull_meV_per_atom": 4, "magnetic_order": "none"}, "notes_on_the_results": {"notes": ["The crystal is so anisotropic that its polycrystal's bulk modulus, and what follows from that, is only a rough guide."]}, "run_times": {"this_property": ["r²SCAN relaxation in a fixed cell for the elastic constants, 9 runs (12 atoms, 100 k-points): from 10 s to 22 s (both of those: 5 steps) on 16 vCPUs, summing to 2.2 min."]}}